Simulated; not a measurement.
{"formula": "GaAlO3", "space_group": "C2/m", "property": "phonon spectrum", "method": {"name": "harmonic phonons by finite displacements in r²SCAN", "program": "The DFT code for the forces and phonopy 4.13 for the interpolation, with our own scripts for the force constants and sums", "known_error": "In our tests of r²SCAN on insulators without moments, the highest optical frequency at Γ, without any longitudinal shift, was typically 1.3% from the measured one (91 crystals) and the entropy at 298 K 1.2% (62), with nine in ten within about 6 and 4%, but one soft polar mode was 30% too low."}, "notes": ["The force constants are from frozen waves at 14 distinct wavevectors, on a superlattice that is at least 11 Å across.", "The LO–TO splitting is from Born charges and ε∞ found by perturbation theory with r²SCAN.", "The optical frequencies at Γ are without the shift of the longitudinal modes.", "The sums over the modes are given whether or not the crystal survives to each temperature, and leave out anharmonicity and thermal expansion.", "An instability between the calculated wavevectors could be missed, as could a weak one to a uniform strain.", "The Debye temperature is that of a Debye spectrum with the same mean frequency, and can lie far from the usual one, which rests on the sound waves.", "The dispersion's lines are in the reciprocal axes of the conventional cell, and run from Γ up to the wave that doubles the primitive cell. A point with * is interpolated, which is least sure for the lowest branches, and can make a real mode imaginary. At ζ = 0 the longitudinal modes have their shift for that direction.", "Wavevectors q are in the reciprocal axes of the conventional cell.", "The remaining notes are on the crystal's structure and ground state.", "The gap in r²SCAN is typically 20 to 30% too narrow, by our tests."], "structure": {"cell": {"a": 12.003, "b": 2.954, "c": 5.724, "beta": 104.26}, "sites": [["Ga", "4i", 0.0915, 0, 0.2969], ["Al", "4i", 0.3399, 0, 0.1816], ["O", "4i", 0.1651, 0, 0.6174], ["O", "4i", 0.1751, 0, 0.0611], ["O", "4i", 0.4988, 0, 0.2409]], "relaxed_in": "r²SCAN", "starting_structure": "an ordered model of a disordered alloy, made by putting other elements into a structure from the Materials Project or the Crystallography Open Database and relaxing it with the learned potential PET-OMat"}, "values": {"has_imaginary_modes": false, "highest_frequency_cm-1": 851, "optical_frequencies_at_gamma_cm-1": [121, 156, 198, 204, 229, 232, 241, 310, 339, 366, 397, 410, 431, 493, 498, 519, 520, 531, 547, 601, 656, 667, 668, 695, 734, 769, 801], "highest_longitudinal_frequency_at_gamma_cm-1": 851, "frequencies_at_zone_boundary_cm-1": {"q = (1, 0, 1/2)": [81, 100, 123, 168, 175, 192, 216, 226, 276, 282, 343, 346, 368, 371, 397, 410, 475, 478, 507, 508, 528, 561, 656, 661, 661, 669, 762, 766, 820, 841], "q = (0, 0, 1/2)": [94, 100, 103, 158, 186, 192, 228, 232, 256, 259, 318, 344, 381, 398, 399, 400, 500, 506, 509, 515, 516, 563, 661, 661, 670, 696, 749, 749, 783, 846], "q = (1, 0, 0)": [104, 105, 119, 147, 162, 178, 211, 232, 239, 243, 296, 336, 336, 396, 408, 440, 496, 500, 516, 518, 555, 564, 656, 667, 669, 679, 705, 788, 799, 835], "q = (1/2, 1/2, 1/2)": [152, 166, 207, 208, 250, 254, 283, 310, 320, 323, 339, 349, 411, 418, 429, 442, 489, 508, 536, 536, 568, 601, 642, 650, 696, 703, 734, 742, 754, 766], "q = (1/2, 1/2, 0)": [155, 162, 186, 208, 221, 263, 267, 300, 318, 330, 334, 360, 401, 419, 425, 450, 482, 498, 537, 565, 566, 601, 643, 648, 688, 710, 712, 741, 760, 773]}, "dispersion_cm-1": {"(ζ, 0, 0)": {"ζ = 0": [0, 0, 0, 121, 156, 198, 204, 232, 232, 241, 338, 339, 370, 397, 410, 431, 495, 498, 520, 531, 547, 570, 656, 667, 668, 680, 695, 768, 801, 850], "ζ = 1/2": [65, 69, 102, 120, 161, 193, 200, 231, 236, 245, 324, 338, 346, 397, 420, 431, 491, 499, 518, 527, 547, 569, 656, 667, 668, 688, 694, 775, 802, 844], "ζ = 1": [104, 105, 119, 147, 162, 178, 211, 232, 239, 243, 296, 336, 336, 396, 408, 440, 496, 500, 516, 518, 555, 564, 656, 667, 669, 679, 705, 788, 799, 835]}, "(0, ζ, 0)": {"ζ = 0": [0, 0, 0, 121, 156, 198, 205, 229, 232, 241, 310, 366, 373, 397, 410, 431, 493, 519, 520, 531, 547, 601, 609, 656, 668, 695, 734, 769, 801, 817], "ζ = 1/2": [154, 163, 185, 211, 221, 264, 266, 297, 319, 331, 334, 360, 400, 419, 425, 450, 483, 497, 539, 560, 570, 601, 643, 649, 687, 706, 718, 740, 760, 772], "ζ = 1": [104, 105, 119, 147, 162, 178, 211, 232, 239, 243, 296, 336, 336, 396, 408, 440, 496, 500, 516, 518, 555, 564, 656, 667, 669, 679, 705, 788, 799, 835]}, "(0, 0, ζ)": {"ζ = 0": [0, 0, 0, 121, 156, 198, 204, 232, 241, 274, 319, 339, 366, 397, 410, 431, 498, 499, 520, 531, 547, 558, 656, 667, 668, 695, 715, 747, 801, 842], "ζ = 1/4*": [55, 63, 118, 127, 170, 195, 202, 231, 238, 281, 329, 342, 351, 398, 417, 420, 497, 500, 516, 516, 537, 561, 657, 665, 668, 696, 730, 751, 792, 844], "ζ = 1/2": [94, 100, 103, 158, 186, 192, 228, 232, 256, 259, 318, 344, 381, 398, 399, 400, 500, 506, 509, 515, 516, 563, 661, 661, 670, 696, 749, 749, 783, 846]}}, "density_of_states": {"bin_width_cm-1": 50, "percent_of_modes": [0, 1, 4, 9, 9, 6, 9, 5, 9, 9, 6, 4, 5, 8, 6, 7, 2]}, "mean_frequency_cm-1": 446, "mean_frequency_by_element_cm-1": {"Ga": 263, "Al": 412, "O": 519}, "debye_temperature_of_the_mean_frequency_K": 856, "widest_gap_cm-1": 0, "zero_point_energy_meV_per_atom": 83.0, "vibrational_free_energy_meV_per_atom": {"50 K": 83, "100 K": 82, "200 K": 77, "298 K": 66, "600 K": -1, "1000 K": -143}, "vibrational_entropy_J_per_K_mol_atoms": {"50 K": 0.4, "100 K": 2.3, "200 K": 8.0, "298 K": 13.9, "600 K": 27.9, "1000 K": 39.8}, "isochoric_heat_capacity_J_per_K_mol_atoms": {"50 K": 1.2, "100 K": 4.9, "200 K": 12.2, "298 K": 17.0, "600 K": 22.4, "1000 K": 23.9}, "isochoric_specific_heat_at_298_K_J_per_g_K": 0.586, "mean_on_site_force_constant_N_per_m": {"Ga": 396, "Al": 305, "O": 289}, "rms_displacement_along_one_axis_at_298_K_Å": {"Ga": 0.06, "Al": 0.06, "O": 0.067}, "rms_displacement_along_one_axis_at_0_K_Å": {"Ga": 0.035, "Al": 0.043, "O": 0.05}, "rms_displacement_by_axis_at_298_K_Å": {"Ga": {"a": 0.063, "b": 0.058, "c": 0.057}, "Al": {"a": 0.06, "b": 0.059, "c": 0.064}, "O": {"a": 0.068, "b": 0.064, "c": 0.07}}}, "ground_state": {"method": "r²SCAN", "program": "dft", "energy_above_hull_meV_per_atom": 2, "magnetic_order": "none"}, "notes_on_the_results": {"notes": ["The zone's boundary is listed only where a wave doubles the cell. The softest mode there has 63% of its kinetic energy on Ga, 23% on O and 14% on Al, and moves the atoms mostly along b.", "The spectrum has no gap wider than 6 cm⁻¹."]}, "run_times": {"this_property": ["r²SCAN single point, 83 runs: from 7 s (10 atoms, 128 k-points) to 26 s (20 atoms, 64 k-points) on 4 vCPUs (AMD EPYC), summing to 18 min.", "r²SCAN single point, 96 runs (40 atoms, 32 k-points): 10 to 23 s each on 16 vCPUs (AMD EPYC), summing to 28 min.", "r²SCAN DFPT permittivity and Born charges with their ground state (10 atoms, 96 k-points, 96-point k-mesh for the density and further k-points of its own for the field's response): 9 s on 16 vCPUs (AMD EPYC).", "phonopy, phonon spectrum and thermal properties from given force constants (10 atoms): 4 s on 4 vCPUs (Intel Xeon).", "phonopy, phonon density of states from given force constants (10 atoms): 3 s on 4 vCPUs (Intel Xeon).", "phonopy, phonon dispersion from given force constants (10 atoms): 2 s on 4 vCPUs (Intel Xeon).", "Together these used 8.8 vCPU-hours."]}}